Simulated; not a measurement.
{"formula": "VCr5Ir6", "space_group": "Immm", "property": "magnetic ground state among collinear orders", "method": {"name": "r²SCAN", "program": "dft", "known_error": "On metals of V to Ni other than oxides and halides in our tests, it told rightly whether a magnet has a net moment or is an antiferromagnet in 82 of 96, made strong magnets' net moments 14% too large on average, and gave moments to 13 of 22 that have no magnetic order. Its competing phases and elements may have used any of our builds. Put on one zero, their energies agreed within 0.13 meV per atom in nine of ten, but about one magnetic run in fifty ended in another state."}, "notes": ["The moments are spins alone, and a site's is that within a sphere whose radius is about 0.4 of its atom's shortest bond.", "A label such as Cr1 counts that element's sites, in the structure's order.", "The values with spin–orbit coupling rest on a further run, with no atom moved and the spins started along c. All the others leave it out.", "r²SCAN puts the magnetic metals Cr, Fe and Co too low in energy beside many of their compounds, so one that has been made can seem unstable, most of all where that element is among its competing phases.", "Plain r²SCAN's moments in the antiferromagnetic metals that we tested were about right where the measured ones are large, but 1 to 2 μB too high where those are about 2 μB or less. Plain r²SCAN also gives moments, small or large, to many metals that have no magnetic order.", "r²SCAN's large moments on Cr made several metals' volumes over 5% too large in our tests."], "caution": "Some of these results are doubtful; see the notes after them.", "structure": {"cell": {"a": 3.875, "b": 7.276, "c": 11.607}, "sites": [["V", "2a", 0, 0, 0], ["Cr", "2d", 0.5, 0, 0.5], ["Cr", "4i", 0, 0, 0.3386], ["Cr", "4j", 0.5, 0, 0.1761], ["Ir", "4h", 0, 0.2639, 0.5], ["Ir", "8l", 0, 0.2426, 0.1662]], "relaxed_in": "r²SCAN", "starting_structure": "a calculated one from the Alexandria database"}, "values": {"magnetic_order": "antiferromagnetic", "kind_of_order_is_decided_in_this_method": true, "net_moment_μB_per_formula_unit": 0.0, "site_moments_μB": {"Cr1": [2.71, -2.71], "Cr2": [2.66, -2.66], "Cr3": [2.53, -2.53], "Ir1": [0.03, -0.03]}, "with_spin_orbit": {"sizes_of_spin_moments_μB": {"Cr": {"from": 2.52, "to": 2.71}}}, "without_it_on_the_same_k_points": {"sizes_of_spin_moments_μB": {"Cr": {"from": 2.53, "to": 2.71}}}, "list_of_orders": [{"order": "the ground state's order (spins opposed in all of the Cr1–Cr2 pairs at 2.69 Å, all of the Cr2–Cr3 pairs at 2.70 Å and none at 3.64 Å)", "energy_meV_per_magnetic_atom": -271}, {"order": "spins opposed in all of the Cr1–Cr2 pairs at 2.69 Å, all of the Cr2–Cr3 pairs at 2.70 Å and all at 3.64 Å", "energy_meV_per_magnetic_atom": -189}, {"order": "spins opposed in all of the Cr1–Cr2 pairs at 2.69 Å, none of the Cr2–Cr3 pairs at 2.70 Å and none at 3.64 Å", "energy_meV_per_magnetic_atom": -136}, {"order": "parallel spins", "energy_meV_per_magnetic_atom": 0}]}, "ground_state": {"method": "r²SCAN", "program": "dft", "energy_above_hull_meV_per_atom": 2}, "notes_on_the_results": {"notes": ["By their coarse meshes of k-points, the list's energies can be several meV off.", "Spins are opposed in all of the Cr1–Cr2 pairs at 2.69 Å and in all of the Cr2–Cr3 pairs at 2.70 Å. The spins form alternating (100) layers, 1.9 Å apart.", "This is the lowest state found from 51 collinear starts. The list's distances and energies, per Cr, are from rougher runs with fewer k-points, on one structure close to the final one. With the two compared states relaxed and with the full k-points, this state lies 240 meV per Cr below the state that parallel spins led to. Some spins of a parallel start turned over by themselves, so there is no relaxed parallel state to compare with. The list leaves out further states, from −114 up."]}}